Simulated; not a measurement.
{"material": "Cu on diamond(001)", "family": "contacts to diamond", "design": {"semiconductor": "diamond", "face": "(001)", "contact": "Cu", "termination": null}, "name": "Cu on diamond(001)", "semiconductor": "diamond", "semiconductor_face": "(001)", "contact": "Cu", "contact_structure": "fcc", "contact_space_group": "Fm-3m", "spin": "none, so any magnetic order is left out", "terminating_element": null, "segregated_element": null, "method": "Periodic cells of alternating semiconductor and contact, each with two interfaces and its own orientation of the contact, which takes the strain. The learned potential PET-MAD chose each cell's endings and arrangement. Our DFT code then relaxed all but the semiconductor's middle in r²SCAN (PAW, 480 eV). A barrier joins r²SCAN's Fermi level to the bulk's HSE06 band edges through the electrostatic potential in that middle, with spin–orbit coupling in the valence edge. It and the interface energy are means of the cell's two interfaces. The interface energy is against the bulk semiconductor and the strained contact, whose strain energy is the learned potential's, at the chemical potentials given, and against the pure element for any added atoms. A relaxation has settled once its forces are under 0.12 eV/Å and the next step promises under 0.03 eV, or once they are under 0.35 eV/Å and two steps have gained under 0.03 eV.", "check_against_measurements": {"summary": "This method failed its comparison with measurements on such contacts. Against published hole barriers of 38 contacts on bare or terminated diamond, it was 0.62 eV off (root mean square), and 0.31 eV too high on average. The difference between two contacts or terminations was 0.66 eV off, which ties with the 0.67 eV of predicting none. Compounds and interface energies are unchecked. That comparison came before terminated faces were made to keep their order, and a rerun of most of those cases was no better. The calculated gap is 5.30 eV, against a measured 5.47 (as quoted by Baumann and Nemanich, Journal of Applied Physics 83, 2072, 1998). So these values are this method's, and aren't known to be a real contact's.", "properties": {}}, "notes": ["with one cell, the barrier is that of the arrangement found, and another search could give a different one", "every interface is clean and at 0 K; the search lets the outer 3 to 4 Å of each crystal mix, which for a reactive metal can take up most or all of the contact, as that may be only 11 Å thick", "the search is short and can miss the lowest arrangement, and the barriers have no image lowering or band bending", "the k-mesh is shifted to leave out the zone's centre, so states at a band's very edge aren't sampled; a negative barrier means that the Fermi level lies in the band, and its size is rough", "VASP supplied the band edges' small steps from the k-mesh to the true extrema, and the spin–orbit shift"], "caution": "Some of these results are doubtful; see the notes after them.", "electron_barrier_eV": 4.17, "hole_barrier_eV": 1.13, "hse06_band_gap_eV": 5.3, "interface_energy_J_per_m2": 4.01, "values_are": "means over the cells", "cells_without_a_result": 0, "barrier_standard_error_eV": 0.14, "barrier_standard_error_is": "from the 0.14 eV by which such a contact's cells usually scatter", "chemical_potentials_against_the_elements_eV": {"C": 0.0, "Cu": 0.0}, "cells": [{"contact_face": "(100)", "contact_strains_percent": [-0.4, -0.4], "area_angstrom2": 25.4, "formula": "C88Cu32", "electron_barrier_eV": 4.17, "hole_barrier_eV": 1.13, "interface_energy_J_per_m2": 4.01, "k_mesh": [6, 6, 1], "largest_force_eV_per_angstrom": 1.176, "relaxation_settled": false, "thickest_mixed_layer_angstrom": 0.0, "contact_atoms": 32, "contact_atoms_over_3.6_angstrom_from_the_semiconductors": 24, "structure_from_the_learned_potential": {"lattice_angstrom": [[5.035, 0.0, 0.0], [0.0, 5.035, 0.0], [-1.265, 2.517, 34.48]], "species": ["Cu", "Cu", "Cu", "Cu", "Cu", "Cu", "Cu", "Cu", "C", "C", "C", "C", "C", "C", "C", "C", "C", "C", "C", "C", "C", "C", "C", "C", "C", "C", "C", "C", "C", "C", "C", "C", "C", "C", "C", "C", "C", "C", "C", "C", "C", "C", "C", "C", "C", "C", "C", "C", "C", "C", "C", "C", "C", "C", "C", "C", "C", "C", "C", "C", "C", "C", "C", "C", "C", "C", "C", "C", "C", "C", "C", "C", "C", "C", "C", "C", "C", "C", "C", "C", "C", "C", "C", "C", "C", "C", "C", "C", "C", "C", "C", "C", "C", "C", "C", "C", "Cu", "Cu", "Cu", "Cu", "Cu", "Cu", "Cu", "Cu", "Cu", "Cu", "Cu", "Cu", "Cu", "Cu", "Cu", "Cu", "Cu", "Cu", "Cu", "Cu", "Cu", "Cu", "Cu", "Cu"], "cartesian_positions_angstrom": [[3.813, -0.003, -12.302], [3.813, 2.515, -12.302], [1.236, 2.515, -12.299], [1.236, -0.003, -12.299], [2.524, 3.775, -10.602], [2.525, 1.258, -10.6], [5.042, 3.775, -10.339], [5.043, 1.257, -10.338], [1.59, 3.775, -8.851], [3.455, 3.772, -8.85], [1.59, 1.258, -8.846], [3.458, 1.253, -8.847], [3.698, 2.514, -8.027], [1.339, 2.519, -8.026], [3.698, -0.007, -8.023], [1.342, -0.003, -8.026], [5.04, 5.032, -7.192], [5.037, 2.517, -7.194], [2.519, 2.517, -7.034], [2.517, 5.03, -7.031], [0.005, 3.773, -6.278], [5.034, 1.257, -6.279], [2.518, 1.257, -6.181], [2.519, 3.772, -6.175], [1.244, 1.259, -5.338], [3.795, 3.772, -5.339], [1.246, 3.776, -5.335], [3.789, 1.258, -5.337], [1.247, 2.516, -4.447], [1.247, -0.0, -4.449], [3.788, 2.516, -4.447], [3.789, 5.032, -4.449], [2.518, 2.518, -3.561], [2.518, 0.0, -3.561], [0.0, 2.518, -3.561], [0.0, 0.0, -3.561], [2.518, 3.777, -2.67], [2.518, 1.259, -2.67], [0.0, 3.777, -2.67], [0.0, 1.259, -2.67], [3.777, 1.259, -1.78], [3.777, 3.777, -1.78], [1.259, 1.259, -1.78], [1.259, 3.777, -1.78], [3.777, 2.518, -0.89], [3.777, 5.036, -0.89], [1.259, 2.518, -0.89], [1.259, 5.036, -0.89], [0.0, 0.0, 0.0], [0.0, 2.518, 0.0], [2.518, 0.0, 0.0], [2.518, 2.518, 0.0], [0.0, 1.259, 0.89], [0.0, 3.777, 0.89], [2.518, 1.259, 0.89], [2.518, 3.777, 0.89], [1.259, 3.777, 1.78], [1.259, 1.259, 1.78], [3.777, 3.777, 1.78], [3.777, 1.259, 1.78], [1.259, 0.0, 2.67], [1.259, 2.518, 2.67], [3.777, 0.0, 2.67], [3.777, 2.518, 2.67], [2.518, 2.518, 3.561], [2.518, 0.0, 3.561], [5.036, 2.518, 3.561], [5.036, 0.0, 3.561], [-0.004, 1.259, 4.442], [5.038, 3.777, 4.442], [2.519, 1.258, 4.457], [2.521, 3.777, 4.455], [3.79, 1.257, 5.344], [1.247, 3.776, 5.338], [1.243, 1.254, 5.34], [3.794, 3.778, 5.34], [3.788, 0.0, 6.232], [3.788, 2.518, 6.231], [1.241, 2.516, 6.23], [1.248, 5.031, 6.231], [2.519, 5.032, 7.073], [2.514, 2.514, 7.067], [-0.003, 2.522, 7.163], [0.001, -0.007, 7.158], [2.508, 1.258, 7.928], [2.51, 3.772, 7.933], [5.033, 3.774, 8.088], [5.029, 1.259, 8.074], [3.696, 3.778, 8.922], [3.695, 1.261, 8.913], [1.322, 1.254, 8.916], [1.329, 3.771, 8.928], [3.452, 5.038, 9.739], [1.568, 5.037, 9.742], [3.456, 2.518, 9.742], [1.574, 2.51, 9.742], [5.032, 5.036, 11.233], [5.034, 2.519, 11.234], [2.514, 5.033, 11.491], [2.516, 2.515, 11.492], [1.229, 3.774, 13.194], [1.229, 1.256, 13.194], [3.805, 1.256, 13.192], [3.805, 3.774, 13.192], [5.034, 2.515, 15.004], [5.034, 5.033, 15.004], [2.519, 2.515, 14.978], [2.519, 5.032, 14.978], [3.771, 1.255, 16.792], [3.771, 3.773, 16.792], [1.265, 1.256, 16.783], [1.265, 3.774, 16.783], [2.512, 5.032, 18.589], [2.512, 2.514, 18.589], [5.041, 5.032, 18.579], [5.041, 2.514, 18.579], [1.258, 3.772, 20.393], [1.258, 1.255, 20.393], [3.779, 3.773, 20.368], [3.779, 1.256, 20.368]]}, "structure_relaxed_in_r2scan": {"lattice_angstrom": [[5.035, 0.0, 0.0], [0.0, 5.035, 0.0], [-1.221, 2.519, 34.417]], "species": ["Cu", "Cu", "Cu", "Cu", "Cu", "Cu", "Cu", "Cu", "C", "C", "C", "C", "C", "C", "C", "C", "C", "C", "C", "C", "C", "C", "C", "C", "C", "C", "C", "C", "C", "C", "C", "C", "C", "C", "C", "C", "C", "C", "C", "C", "C", "C", "C", "C", "C", "C", "C", "C", "C", "C", "C", "C", "C", "C", "C", "C", "C", "C", "C", "C", "C", "C", "C", "C", "C", "C", "C", "C", "C", "C", "C", "C", "C", "C", "C", "C", "C", "C", "C", "C", "C", "C", "C", "C", "C", "C", "C", "C", "C", "C", "C", "C", "C", "C", "C", "C", "Cu", "Cu", "Cu", "Cu", "Cu", "Cu", "Cu", "Cu", "Cu", "Cu", "Cu", "Cu", "Cu", "Cu", "Cu", "Cu", "Cu", "Cu", "Cu", "Cu", "Cu", "Cu", "Cu", "Cu"], "cartesian_positions_angstrom": [[3.771, 0.005, -12.283], [3.771, 2.522, -12.283], [1.234, 2.522, -12.267], [1.234, 0.005, -12.267], [2.509, 3.78, -10.498], [2.508, 1.262, -10.498], [5.023, 3.78, -10.389], [5.022, 1.263, -10.39], [1.313, 3.778, -8.856], [3.707, 3.782, -8.856], [1.311, 1.258, -8.858], [3.708, 1.272, -8.855], [3.756, 2.527, -8.035], [1.273, 2.516, -8.042], [3.756, 0.009, -8.048], [1.274, 0.002, -8.036], [5.026, 5.04, -7.15], [5.033, 2.512, -7.146], [2.513, 2.512, -7.105], [2.523, 5.045, -7.109], [-0.013, 3.778, -6.256], [5.046, 1.258, -6.245], [2.519, 1.259, -6.223], [2.513, 3.779, -6.243], [1.262, 1.259, -5.334], [3.767, 3.778, -5.346], [1.251, 3.775, -5.357], [3.785, 1.257, -5.345], [1.256, 2.525, -4.456], [1.256, -0.009, -4.456], [3.78, 2.517, -4.457], [3.779, 5.035, -4.455], [2.518, 2.518, -3.561], [2.518, 0.0, -3.561], [0.0, 2.518, -3.561], [0.0, 0.0, -3.561], [2.518, 3.777, -2.67], [2.518, 1.259, -2.67], [0.0, 3.777, -2.67], [0.0, 1.259, -2.67], [3.777, 1.259, -1.78], [3.777, 3.777, -1.78], [1.259, 1.259, -1.78], [1.259, 3.777, -1.78], [3.777, 2.518, -0.89], [3.777, 5.036, -0.89], [1.259, 2.518, -0.89], [1.259, 5.036, -0.89], [0.0, 0.0, 0.0], [0.0, 2.518, 0.0], [2.518, 0.0, 0.0], [2.518, 2.518, 0.0], [0.0, 1.259, 0.89], [0.0, 3.777, 0.89], [2.518, 1.259, 0.89], [2.518, 3.777, 0.89], [1.259, 3.777, 1.78], [1.259, 1.259, 1.78], [3.777, 3.777, 1.78], [3.777, 1.259, 1.78], [1.259, 0.0, 2.67], [1.259, 2.518, 2.67], [3.777, 0.0, 2.67], [3.777, 2.518, 2.67], [2.518, 2.518, 3.561], [2.518, 0.0, 3.561], [5.036, 2.518, 3.561], [5.036, 0.0, 3.561], [0.005, 1.257, 4.452], [5.023, 3.777, 4.447], [2.507, 1.26, 4.45], [2.514, 3.776, 4.453], [3.774, 1.264, 5.33], [1.248, 3.778, 5.33], [1.256, 1.268, 5.348], [3.772, 3.776, 5.343], [3.768, 0.005, 6.224], [3.766, 2.517, 6.229], [1.267, 2.529, 6.226], [1.245, 5.034, 6.218], [2.503, 5.045, 7.116], [2.516, 2.53, 7.14], [0.001, 2.509, 7.116], [-0.008, 0.016, 7.126], [2.528, 1.26, 8.006], [2.517, 3.796, 8.004], [5.025, 3.777, 7.992], [5.043, 1.265, 8.023], [3.771, 3.785, 8.924], [3.778, 1.267, 8.933], [1.278, 1.269, 8.93], [1.254, 3.787, 8.911], [3.757, 5.043, 9.747], [1.288, 5.036, 9.741], [3.749, 2.526, 9.747], [1.29, 2.535, 9.744], [5.043, 5.04, 11.292], [5.041, 2.522, 11.292], [2.522, 5.043, 11.382], [2.52, 2.526, 11.386], [1.258, 3.784, 13.176], [1.258, 1.265, 13.176], [3.79, 1.265, 13.157], [3.79, 3.783, 13.157], [5.04, 2.524, 14.966], [5.04, 5.042, 14.966], [2.531, 2.524, 14.964], [2.531, 5.042, 14.964], [3.79, 1.265, 16.757], [3.79, 3.783, 16.757], [1.27, 1.265, 16.75], [1.27, 3.783, 16.75], [2.533, 5.042, 18.558], [2.533, 2.524, 18.558], [5.051, 5.042, 18.555], [5.051, 2.524, 18.555], [1.274, 3.783, 20.35], [1.274, 1.266, 20.349], [3.799, 3.782, 20.341], [3.799, 1.264, 20.341]]}}], "notes_on_the_results": {"notes": ["the relaxation of cell 1 stopped before it had settled, so those values aren't a fully relaxed interface's"]}, "run_times": ["structure search with the learned potential PET-MAD, 2 runs (120 to 150 atoms): 563 to 744 s each on 16 vCPUs (AMD EPYC).", "r²SCAN relaxation in our DFT code (120 atoms): 587 s on 16 vCPUs (AMD EPYC).", "r²SCAN single point in our DFT code (120 atoms): 390 s on 16 vCPUs (Intel Xeon)."]}